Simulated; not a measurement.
{"formula": "Mn6Ni16Si7", "space_group": "Fm-3m", "property": "plasma frequency and Fermi velocity", "method": {"name": "r²SCAN", "program": "The DFT code and BoltzTraP2 26.3.1", "known_error": "In our tests on 28 metals, its plasma frequencies missed the measured ones by 13% in the median and were mostly too high, most of all in the magnets Fe and FeSn, at 1.7 and 2.6 times the measured."}, "notes": ["BoltzTraP2 interpolated the bands from 2952 irreducible k-points. The sums over the Fermi surface are at 300 K, without spin–orbit coupling, averaged over magnetic domains. The plasma frequency is Drude's, unscreened. All electrons are taken to have one mean free path λ, which isn't calculated. Correlations that make electrons heavier are left out.", "These are the figures of the magnetic order that is given, and can change much with that order.", "The remaining notes are on the crystal's structure and ground state.", "r²SCAN can give a metal moments that are too large, or that the real one lacks, and can choose the wrong order."], "caution": "The crystal's structure or ground state is in some doubt; see the notes after the results.", "structure": {"cell": {"a": 11.044}, "sites": [["Mn", "24e", 0.3007, 0, 0], ["Ni", "32f", 0.1179, 0.1179, 0.1179], ["Ni", "32f", 0.3337, 0.3337, 0.3337], ["Si", "4a", 0, 0, 0], ["Si", "24d", 0, 0.25, 0.25]], "relaxed_in": "r²SCAN", "starting_structure": "a measured one from the Crystallography Open Database"}, "values": {"plasma_frequency_eV": 1.87, "rms_fermi_velocity_1e5_m_per_s": 1.66, "resistivity_times_mean_free_path_1e-16_ohm_m2": 25.8}, "ground_state": {"method": "r²SCAN", "program": "dft", "energy_above_hull_meV_per_atom": 0, "magnetic_order": "antiferromagnetic"}, "notes_on_the_results": {"notes": ["On their own k-mesh, these sums have 0.56 states per eV and atom at the Fermi level.", "The remaining notes are on the crystal's structure and ground state.", "In its magnetic order, a distortion shifts atoms by up to 0.05 Å, which is averaged out in the structure that is given."]}, "run_times": {"this_property": ["r²SCAN single point with band energies, 69 runs (58 atoms, 150 k-points, spin-polarised): from 93 s (bands at 20 k-points) to 6.3 min (bands at 111 k-points) on 16 vCPUs (AMD EPYC), summing to 5.0 h.", "BoltzTraP2, band interpolation and Boltzmann transport, 7 runs (58 atoms, 38 bands): from 5 s (20 irreducible k-points) to 2.2 min (2,952 irreducible k-points) on 4 vCPUs (AMD EPYC), summing to 3.5 min.", "Together these used 81 vCPU-hours."]}}